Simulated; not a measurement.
{"formula": "Rh3SnBi2", "space_group": "Cmcm", "property": "electric field gradients and quadrupole couplings", "method": {"name": "r²SCAN", "program": "dft", "known_error": "In our tests on 74 crystals, 83 quadrupole couplings of various elements lay typically 10% from the measured ones, and within 25% four times in five, though small ones can be far off."}, "notes": ["The gradients are for atoms at rest. Vzz is the tensor's principal value of largest size. A coupling is the size of eQVzz/h, for the isotope's tabulated quadrupole moment Q (Stone, IAEA, INDC(NDS)-0833, 2021, and for Bi arXiv:2503.19488). A site's number counts its element's sites in the structure's order. The gradients are calculated with harder PAW data than usual, which can change the gradients at elements other than Bi by about a tenth.", "Spin–orbit coupling is left out, which can move the gradients at and beside Sn and Bi. In our tests it moved some heavy elements' by next to nothing, and Bi's in Bi₂Se₃ by over half."], "caution": "Some of these results are doubtful; see the notes after them.", "structure": {"cell": {"a": 12.159, "b": 7.063, "c": 5.683}, "sites": [["Rh", "4a", 0, 0, 0], ["Rh", "8e", 0.34, 0, 0], ["Sn", "4c", 0, 0.3303, 0.25], ["Bi", "8g", 0.1673, 0.833, 0.25]], "relaxed_in": "r²SCAN", "starting_structure": "a calculated one from the Alexandria database"}, "values": {"sites": {"Rh1": {"Vzz_1e21_V_per_m2": -6.19, "asymmetry": 0.01}, "Rh2": {"Vzz_1e21_V_per_m2": -6.08, "asymmetry": 0.03}, "Sn": {"Vzz_1e21_V_per_m2": 7.45, "asymmetry": 0.07}, "Bi": {"Vzz_1e21_V_per_m2": 20.7, "asymmetry": 0.18, "Vzz_axis": "along c", "isotope": "209Bi", "quadrupole_coupling_size_MHz": 211, "highest_NQR_line_MHz": 35.1}}}, "ground_state": {"method": "r²SCAN", "program": "dft", "energy_above_hull_meV_per_atom": 8, "magnetic_order": "none"}, "notes_on_the_results": {"notes": ["By Löwdin's projections, Bi's p orbital along the axis of Vzz holds 0.98 electrons, and the two across it 1.05 each on average. These counts move charge from anions to cations, so they compare only between sites with like neighbours, and to about 0.03 electron. In our tests an imbalance of under 0.2 electron followed the gradient poorly.", "At Rh1, Rh2 and Sn, a coarser mesh of k-points may change the gradient by up to a quarter, or by 0.04 × 10²¹ V/m² where it is small."]}, "run_times": {"this_property": ["r²SCAN single point with electric field gradients (12 atoms, 768 k-points, 800 eV cutoff): 58 s on 16 vCPUs (Intel Xeon).", "r²SCAN single point with electric field gradients (12 atoms, 360 k-points, 800 eV cutoff): 1.9 min on 4 vCPUs (Intel Xeon).", "r²SCAN single point (12 atoms, 360 k-points): 57 s on 4 vCPUs (Intel Xeon).", "Together these used 27 vCPU-minutes."]}}